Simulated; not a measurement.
{"formula": "Mg2TiIn4", "space_group": "I4/mmm", "property": "relaxed structure and formation energy", "method": {"name": "r²SCAN", "program": "dft", "known_error": "On alloys and other crystals with few anions or none in our tests, it missed measured formation enthalpies by 0.05 eV per atom and volumes by 1.5% on average. Its competing phases and elements may have used any of our builds. Put on one zero, their energies agreed within 0.13 meV per atom in nine of ten, but about one magnetic run in fifty ended in another state."}, "notes": ["A learned potential took the relaxation's first steps, and DFT finished it. No distortion of lower symmetry was looked for, except any that an order of spins or orbitals brings, so the crystal may be unstable against one.", "The hull is built from a list of measured and predicted phases of these elements, in the same method. Most of those were relaxed by a learned potential and then loosely by DFT, which in a few left the potential's cell as it was.", "In our tests the cohesive energies of 22 transition metals missed by 0.4 eV per atom on average, and a compound carries its elements' errors in proportion.", "The states at the Fermi level are averaged over about 0.1 eV.", "The formation energy is relative to hcp Mg, ω-Ti (lower in r²SCAN than its usual form) and tetragonal In.", "Our list of phases has no other structure of this formula, so none was compared."], "values": {"formation_energy_eV_per_atom": -0.17, "energy_above_hull_meV_per_atom": 22, "cohesive_energy_eV_per_atom": 2.7, "band_gap_eV": 0.0, "states_at_fermi_level_per_eV_per_atom": 0.28, "unenhanced_sommerfeld_coefficient_mJ_per_K2_per_mol_of_atoms": 0.66, "density_g_per_cm3": 5.8, "volume_Å3_per_atom": 22.71, "magnetic_order": "none", "dimensions_of_bonding": 3, "is_polar": false, "nearest_neighbours_Å": {"Mg–In": 3.0, "Ti–In": 3.0}, "neighbours": {"Mg": "8 In at 3.00 Å and 2 Ti at 3.13 Å", "Ti": "8 In at 3.00 Å and 4 Mg at 3.13 Å [cuboctahedron]", "In": "4 Mg at 3.00 Å, 2 Ti at 3.00 Å and 4 In at 3.13 Å"}, "lowest_mixture_of_other_formulas": [{"formula": "Ti2In5", "space_group": "P4/mbm", "share_of_atoms": 0.5, "formation_energy_eV_per_atom": -0.251, "structure_is_from": "the Materials Project"}, {"formula": "MgIn", "space_group": "P4/mmm", "share_of_atoms": 0.286, "formation_energy_eV_per_atom": -0.136, "structure_is_from": "the Materials Project"}, {"formula": "Mg2In", "space_group": "P-62m", "share_of_atoms": 0.214, "formation_energy_eV_per_atom": -0.13, "structure_is_from": "the Materials Project"}], "energy_above_that_mixture_meV_per_atom": 22}, "structure": {"cell": {"a": 6.261, "c": 8.112}, "sites": [["Mg", "4c", 0, 0.5, 0], ["Ti", "2a", 0, 0, 0], ["In", "8f", 0.25, 0.25, 0.25]], "relaxed_in": "r²SCAN", "before_relaxation": {"source": "a calculated one from the Alexandria database", "space_group": "I4/mmm", "cell": {"a": 6.336, "c": 8.08}, "sites": [["Mg", "4c", 0, 0.5, 0], ["Ti", "2a", 0, 0, 0], ["In", "8f", 0.25, 0.25, 0.25]]}}, "notes_on_the_results": {"notes": ["The relaxed crystal is itself among the listed phases, one from Alexandria.", "No lower state came from starting with parallel or opposed spins."]}, "run_times": {"relaxation_and_ground_state": ["The learned potential PET-MAD, first guess at the structure, which DFT may not use (7 atoms): 13 s on 4 vCPUs (AMD EPYC).", "r²SCAN single point, 7 runs: from 7 s (7 atoms, 192 k-points, spin-polarised, light settings) to 24 s (14 atoms, 96 k-points, spin-polarised, light settings) on 4 vCPUs (AMD EPYC), summing to 90 s.", "r²SCAN relaxation (7 atoms, 7×7×7 k-mesh, 5 steps): 19 s on 4 vCPUs (AMD EPYC).", "r²SCAN relaxation (7 atoms, 8×8×8 k-mesh, 5 steps): 7 s on 16 vCPUs (AMD EPYC).", "r²SCAN single point with band energies (7 atoms, 7×7×7 k-mesh, bands at 145 k-points): 15 s on 4 vCPUs (AMD EPYC).", "Together these used 11 vCPU-minutes."]}}